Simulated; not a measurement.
{"formula": "ZrGeF6", "space_group": "Fm-3m", "property": "refractive index and optical absorption", "method": {"name": "r²SCAN by independent particles, moved to HSE06's gap, without excitons, local fields, phonons or spin–orbit coupling", "program": "dft", "known_error": "In our tests on 54 crystals with direct gaps over 1.2 eV, it missed the refractive index measured below the gap by 3% on average, while Abbe numbers were about a quarter too high, and absorption near the edge was often only half the measured."}, "notes": ["The onsets rest on HSE06's gap, which is too narrow in such halides, and leave out excitons, which lower a real edge and so take back part of that error. In our tests on five, that gap lay from 1.5 eV under the measured edge of absorption to 0.3 above it.", "The remaining notes are on the crystal's structure and ground state.", "The gap of a halide in r²SCAN is typically 25 to 35% too narrow, by our tests."], "caution": "The crystal's structure or ground state is in some doubt; see the notes after the results.", "structure": {"cell": {"a": 8.504}, "sites": [["Zr", "4a", 0, 0, 0], ["Ge", "4b", 0.5, 0.5, 0.5], ["F", "24e", 0.2371, 0, 0]], "relaxed_in": "r²SCAN", "starting_structure": "a calculated one from the Alexandria database"}, "values": {"refractive_index_at_long_wavelengths": 1.52, "electronic_permittivity": 2.31, "refractive_index_at_589_nm": 1.54, "abbe_number": 39, "onset_of_direct_absorption_at_1_per_μm_eV": 5.9, "onset_above_band_gap_eV": 0.04, "onset_of_direct_absorption_at_10_per_μm_eV": 6.29, "direct_absorption_at_589_nm_per_μm": 0, "efficiency_of_an_ideal_solar_cell_0.5_μm_thick_by_direct_absorption_percent": 0.0}, "ground_state": {"method": "r²SCAN", "program": "dft", "energy_above_hull_meV_per_atom": 119, "magnetic_order": "none"}, "notes_on_the_results": {"notes": ["Every transition is moved up by 1.02 eV, which makes the least direct gap 5.87 eV, as in HSE06. That is also its band gap.", "The transition across r²SCAN's least direct gap, at L, is weak: its Kane energy 2|p|²/m is 0.41 eV, as a mean over polarisations. The first transition at that point whose mean Kane energy is 1 eV or more lies 1.08 eV higher.", "Up to 13 eV, the mean ε₂, smoothed by 0.1 eV, has peaks of 0.54 at 6.3 eV, 5.3 at 7.3 eV, 5.4 at 9.3 eV and 3.1 at 10.8 eV.", "The remaining notes are on the crystal's structure and ground state.", "Another structure of this formula, one built by analogy with a form of ZrSnF₆, in space group P2/c, lies 106 meV per atom below the crystal."]}, "run_times": {"this_property": ["HSE06 single point with band energies (8 atoms, 3×3×3 k-mesh, bands at 3 k-points): 9 s on 16 vCPUs (AMD EPYC).", "r²SCAN single point with independent-particle optics (8 atoms, 5×5×5 k-mesh, 70 bands, k·p interpolation between the k-points): 14 s on 4 vCPUs (AMD EPYC).", "r²SCAN single point with independent-particle optics (8 atoms, 5×5×5 k-mesh, 1 k-point for the optics, 24 empty bands): 6 s on 4 vCPUs (AMD EPYC).", "Together these used 3.7 vCPU-minutes."]}}